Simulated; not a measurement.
{"formula": "Ta4Mo3", "space_group": "C2/m", "property": "plasma frequency and Fermi velocity", "method": {"name": "r²SCAN", "program": "The DFT code and BoltzTraP2 26.3.1", "known_error": "In our tests on 28 metals, its plasma frequencies missed the measured ones by 13% in the median and were mostly too high, most of all in the magnets Fe and FeSn, at 1.7 and 2.6 times the measured."}, "notes": ["BoltzTraP2 interpolated the bands from 9976 irreducible k-points. The sums over the Fermi surface are at 300 K, without spin–orbit coupling. The plasma frequency is Drude's, unscreened. All electrons are taken to have one mean free path λ, which isn't calculated. Correlations that make electrons heavier are left out."], "structure": {"cell": {"a": 10.329, "b": 3.22, "c": 7.158, "beta": 97.66}, "sites": [["Ta", "4i", 0.2946, 0, 0.8563], ["Ta", "4i", 0.4317, 0, 0.288], ["Mo", "2a", 0, 0, 0], ["Mo", "4i", 0.1474, 0, 0.4338]], "relaxed_in": "r²SCAN", "starting_structure": "a calculated one from the Alexandria database"}, "values": {"plasma_frequency_eV": 6.32, "rms_fermi_velocity_1e5_m_per_s": 6.43, "resistivity_times_mean_free_path_1e-16_ohm_m2": 8.4, "lowest_plasma_frequency_eV": 5.09, "highest_plasma_frequency_eV": 7.1, "resistivity_times_mean_free_path_along_best_axis_1e-16_ohm_m2": 6.66, "resistivity_times_mean_free_path_along_worst_axis_1e-16_ohm_m2": 13.1}, "ground_state": {"method": "r²SCAN", "program": "dft", "energy_above_hull_meV_per_atom": 2, "magnetic_order": "none"}, "notes_on_the_results": {"notes": ["The plasma frequency is 7.10 eV along b, 6.60 at 4° from c and 5.09 at 4° from the normal to the bc plane, with a root mean square of 6.32. On their own k-mesh, these sums have 0.62 states per eV and atom at the Fermi level.", "The resistivity times λ is 6.66 × 10⁻¹⁶ Ω m² along b, 7.68 at 4° from c and 13.1 at 4° from the normal to the bc plane, with a harmonic mean of 8.40."]}, "run_times": {"this_property": ["r²SCAN single point with band energies, 15 runs (7 atoms, 384 k-points): from 8 s (bands at 162 k-points) to 23 s (bands at 1,798 k-points) on 16 vCPUs (AMD EPYC), summing to 4.0 min.", "BoltzTraP2, band interpolation and Boltzmann transport, 3 runs (7 atoms, 9 bands): from 10 s (162 irreducible k-points) to 18 s (1,234 irreducible k-points) on 4 vCPUs (AMD EPYC), summing to 40 s.", "BoltzTraP2, band interpolation and Boltzmann transport, 2 runs (7 atoms, 9 bands): 37 s (3,596 irreducible k-points) and 4.8 min (9,976 irreducible k-points) on 32 vCPUs (AMD EPYC).", "Together these used 4.0 vCPU-hours."]}}